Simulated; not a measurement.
{"fragment": "SiCl4", "formula": "SiCl4", "covered_by": "Br*, 10 in the cell, or 6.5 a nm²", "face": "NbSi₂(10-12)", "about": "Part of a network of reactions for the thermal atomic layer deposition of NbSi2 on itself. The slab was cut from the crystal at rev-vdW-DF2's lattice (a = 4.810, c = 6.607 Å), and is 7.6 Å thick, with its lowest 52% of atoms held and Si outermost. In rev-vdW-DF2 it had the lowest surface energy, by only 1 to 3%, of 24 endings of 6 low-index faces that aren't polar, each in its smallest cell, at chemical potentials midway between those of the film's equilibria with its two neighbouring solids. In rev-vdW-DF2's tests of this slab with Cl, CO and an adatom, a finer k-mesh than the energies' moved an energy of adsorption by up to 0.006 eV (0.5%), a wider cell (where the site was the same) by 0.01 eV (1.0%), and more held layers by 0.03 eV (2.5%), where the percentages are of those energies' mean size.", "method": "Plane-wave PAW DFT in our DFT code. rev-vdW-DF2 made the structures and vibrations, from starts that learned potentials proposed, and r²SCAN+rVV10, optB88-vdW and RPBE are single points on those structures. optB88-vdW is close kin to rev-vdW-DF2, so their agreement shows little. RPBE has no dispersion, so it binds large fragments too weakly, to the slab and to each other. A star marks what is adsorbed. Energies are electronic, with no zero-point energy unless they say so. PET-MAD ran with D3 dispersion. The slab is Nb27Si60, with its lowest 45 atoms held, in a cell of 1.53 nm² by 27.5 Å, with a dipole correction. Its k-mesh is 2×2 shifted for structures and 3×3 shifted for energies, which are extrapolated from a Gaussian smearing of 0.2 eV. Each energy had a search for lower electronic states. rev-vdW-DF2's also tested for a magnet, and the other methods have spin only where it found one. In a bond or a structure the slab's atoms are marked (s) and the layer's (l), and z is from the slab's highest atom under the layer alone. Atoms count as bonded within 1.22 times the sum of their covalent radii plus 0.1 Å, and hollows of different stacking aren't told apart. Wavenumbers are with the slab held still, so by the reduced mass the stretch of a bond to one of its atoms is too low, by up to about half where that atom is much the lighter. The layer is held still too, so the stretch of a heavy atom's bond to one of its light atoms can be several times too low. The layer's copies are spectators, and whatever the equation names is added to them. Every structure has that same count, which stay whole on the slab but are arranged anew, and its energy is taken against the layer alone, as its own search arranged it, which needn't be the lowest way. What is added can squeeze the spectators into the rest of a small cell, which can cost more than on a wide face at this coverage. Only a metal atom that is added, bare or in a complex, may bond to spectators, and not if one of its ligands is their like. Any other bond to one counts as another species, and so as another step. Whether such a layer would form, or last at a process's temperature, isn't tested here.", "the_layer_alone_in_rev-vdW-DF2": {"copies_by_their_bonds": {"Br to 1 Nb and 1 Si": 6, "Br to 1 Si": 3, "Br to 1 Nb and 2 Si": 1}, "it_rebuilds_the_face": "It moves atoms of the slab by up to about 1.2 Å."}, "known_errors": ["Against 9 binding energies of H, O and small molecules on Ru, Rh and Ir, derived from measurements, the mean absolute error was 0.33 eV (29% of the mean size) in rev-vdW-DF2, 0.49 (43%) in r²SCAN+rVV10, 0.33 (29%) in optB88-vdW and 0.29 (25%) in RPBE. In rev-vdW-DF2, all of them were too strong. RPBE's error is mostly that of NH₃ and two alkanes, which it binds too weakly or not at all. In rev-vdW-DF2, 7 differences between them of over 0.2 eV (0.61 on average) were 25% off, and 100% had the right sign. So rev-vdW-DF2 missed our pass mark (0.2 eV and 25%, with differences under 50% off and 85% right in sign). Trends between faces are barely tested. No measured case had a halogen, a precursor or a large ligand, or was on Mo or a compound.", "That check is of clean faces. Among spectators only two values were checked, water's binding among O on Ru and CO's barrier to burning among O on Rh (with 0.44 of a layer, against the measured 0.5), and the mean absolute error was 0.18 eV (20% of the mean size) in rev-vdW-DF2, 0.33 (37%) in r²SCAN+rVV10, 0.18 (21%) in optB88-vdW and 0.27 (30%) in RPBE. These are too few for a pass.", "A lower arrangement may exist. A fragment that is no step's reactant has seldom had such a start.", "Of 161 random states and tops on covered faces, a search twice as long from another seed found one lower by over 0.1 eV for 29 (18%), by 1.12 eV at most, and only a higher one for 25. It found one for 1 of the 2 that had none.", "In 14 random cases with no spin in the narrower cells, VASP's r²SCAN+rVV10 gave the saddles' heights over their two ends within 0.008 eV of this program's on average (1.0% of their mean size), and 0.04 eV at worst."], "search": "The learned potential PET-MAD relaxed 112 starts, and then 64 changes to the lowest. The starts brought the free molecule down onto the layer or into a hole in it, or took its poses from the clean face, so a lower form may lie behind a barrier. Another learned potential relaxed the lowest again. DFT relaxed 4 of the proposed structures.", "reaction": "SiCl4(g) → SiCl4*", "its_energy_eV": {"covered": {"rev-vdW-DF2": -0.35, "r²SCAN+rVV10": -0.38, "optB88-vdW": -0.49, "RPBE": 0.2, "range": "0.69 eV, 194% of their mean size (0.14 eV without RPBE)", "signs": "differ, but only by RPBE's"}, "clean": {"rev-vdW-DF2": -0.41, "r²SCAN+rVV10": -0.41, "optB88-vdW": -0.52, "RPBE": 0.22}}, "rise_from_the_clean_face_eV": {"rev-vdW-DF2": 0.05, "r²SCAN+rVV10": 0.03, "optB88-vdW": 0.03, "RPBE": -0.02, "range": "0.07 eV, of values near zero (0.02 eV without RPBE)", "signs": "too near zero to tell"}, "in_rev-vdW-DF2": {"bonded": "it lies clear of the slab", "bonded_on_the_clean_face": "no bond to the slab", "bonds_to_the_slab_Å": "none, and the nearest contact is 4.63 Å", "own_bonds_Å": {"Cl1–Si2": 2.03, "Si2–Cl3": 2.04, "Si2–Cl4": 2.04, "Si2–Cl5": 2.04}, "bader_charge_e": -0.01, "bader_charges_e": {"Cl1": -0.71, "Si2": 2.87, "Cl3": -0.72, "Cl4": -0.72, "Cl5": -0.72}, "work_function_eV": {"the_layer_alone": 4.99, "with_it": 4.93}, "wavenumbers_cm-1": "16 17 28 31 33 35 140 141 207 208 209 395 580 584 595", "to_the_nearest_spectators_Å": ["Cl3–Br(l) 3.74", "Cl4–Br(l) 3.74", "Cl4–Br(l) 3.75"], "structure_Å": "Cl1 0.00 0.00 6.72; Si2 0.04 -0.58 4.77; Cl3 1.95 -0.50 4.07; Cl4 -1.15 0.65 3.67; Cl5 -0.65 -2.50 4.62; Br(l) 1.35 -3.04 1.39; Br(l) 1.28 1.69 1.02; Br(l) -4.33 1.86 2.07"}, "doubts": ["Some of these results are doubtful; see the notes after them."], "notes_on_the_results": {"doubts": ["SiCl4*, with the layer, moves an atom of the slab by about 1.21 Å, so it doesn't simply lie on the face as that was cut."]}, "run_times": ["a search for a fragment's layers with the learned potential PET-MAD (109 atoms): 3,248 s on 16 vCPUs (AMD EPYC).", "anneals by molecular dynamics, and relaxations with a learned potential, and not DFT (97 atoms): 101 s on one shared H100.", "relaxations with a learned potential, and not DFT, 2 runs (97 to 102 atoms): 1 to 2 s each on one shared H100.", "rev-vdW-DF2 relaxation of a slab in our DFT code, 9 runs (97 to 102 atoms): 84 to 422 s each on 16 vCPUs (AMD EPYC, Intel Xeon).", "rev-vdW-DF2 single point on a slab in our DFT code, with a search for lower electronic states, 4 runs (97 to 102 atoms): 22 to 611 s each on 16 vCPUs (AMD EPYC, Intel Xeon).", "a search for a fragment's poses with the learned potential PET-MAD (92 atoms): 521 s on 16 vCPUs (AMD EPYC).", "a search for a fragment's poses among spectators with the learned potential PET-MAD (102 atoms): 811 s on 16 vCPUs (Intel Xeon).", "r²SCAN+rVV10 single point on a slab in our DFT code, with a search for lower electronic states, 2 runs (97 to 102 atoms): 157 to 248 s each on 16 vCPUs (AMD EPYC, Intel Xeon).", "optB88-vdW single point on a slab in our DFT code, with a search for lower electronic states, 2 runs (97 to 102 atoms): 45 to 66 s each on 16 vCPUs (AMD EPYC).", "RPBE single point on a slab in our DFT code, with a search for lower electronic states, 2 runs (97 to 102 atoms): 41 to 139 s each on 16 vCPUs (AMD EPYC, Intel Xeon).", "rev-vdW-DF2 force constants of an adsorbate by finite differences in our DFT code (102 atoms): 463 s on 16 vCPUs (AMD EPYC)."]}